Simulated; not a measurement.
{"material": "amorphous Si₆₃B₂₂Zn₁₅ oxide", "nominal_atomic_percent": {"B": 8.03, "O": 63.5, "Si": 22.99, "Zn": 5.47}, "how_its_cells_were_made": "The learned potential PET-MAD-S 1.6 cooled 6 melts of about 100 atoms (starting temperature 4100 to 4500 K) at 110 to 120 K/ps, with its pressure corrected to DFT's, to 45% of their starting temperature, and then to 300 K in a few ps. VASP, in r²SCAN+rVV10 without spin, then relaxed each glass's atoms and volume at 0 K. Springs kept the hot anions from pairing. So fast a quench leaves more disorder than a real glass has, and the composition may really crystallise or unmix.", "cell": "Number 2 of 6. One cell's values scatter about the glass's.", "atoms_in_the_cell": {"B": 8, "O": 64, "Si": 23, "Zn": 6}, "structure": {"method": "A learned potential's quench, last relaxed in r²SCAN+rVV10 by our DFT code.", "cubic_cell_side_angstrom": 11.201, "positions_angstrom": {"B": [[6.63, 0.71, 4.54], [10.42, 7.21, 9.78], [3.8, 6.06, 0.54], [5.07, 11.07, 8.29], [3.79, 10.09, 6.37], [0.78, 10.99, 9.14], [5.66, 2.94, 3.73], [0.81, 8.95, 10.55]], "O": [[6.28, 10.68, 7.71], [1.2, 2.37, 4.37], [0.2, 9.96, 9.84], [6.44, 3.77, 1.18], [1.49, 3.47, 10.36], [6.39, 3.92, 4.3], [7.01, 1.2, 5.79], [8.48, 11.06, 1.85], [3.88, 10.49, 7.7], [2.02, 0.25, 9.49], [3.85, 6.86, 1.63], [0.42, 4.64, 1.17], [4.77, 1.38, 8.23], [0.23, 6.88, 6.38], [3.63, 8.75, 6.14], [8.16, 4.16, 10.45], [9.93, 6.39, 2.24], [2.24, 2.68, 1.58], [10.4, 3.62, 9.07], [9.85, 0.78, 0.2], [4.43, 3.22, 3.14], [6.17, 8.27, 10.06], [5.71, 9.68, 1.06], [10.75, 9.45, 6.51], [10.74, 4.27, 3.68], [4.62, 1.84, 0.91], [5.03, 10.63, 9.8], [1.65, 8.46, 7.85], [10.99, 9.93, 1.65], [1.39, 10.94, 4.21], [4.53, 6.24, 10.61], [1.0, 4.46, 5.86], [3.29, 9.33, 3.26], [3.72, 10.99, 5.37], [10.68, 1.06, 2.87], [5.59, 3.05, 10.0], [1.55, 2.76, 7.87], [9.8, 6.04, 10.04], [9.07, 4.01, 1.7], [10.36, 7.79, 8.56], [1.03, 5.28, 8.37], [3.41, 0.75, 2.93], [6.75, 10.62, 4.24], [0.15, 0.29, 8.04], [5.17, 6.34, 4.05], [10.6, 0.73, 5.52], [2.77, 6.32, 6.73], [7.17, 1.53, 0.2], [7.66, 10.37, 10.58], [8.33, 8.34, 2.23], [4.05, 7.81, 8.6], [6.16, 6.18, 8.58], [6.8, 5.8, 6.08], [2.07, 4.81, 3.49], [7.77, 6.1, 3.74], [2.09, 8.8, 10.87], [5.91, 3.8, 7.54], [11.08, 7.86, 10.84], [8.85, 11.07, 7.27], [7.59, 6.08, 1.08], [8.36, 4.9, 7.98], [3.06, 4.92, 0.63], [6.1, 1.64, 3.66], [7.34, 1.75, 8.34]], "Si": [[1.79, 3.94, 0.67], [7.41, 0.54, 7.21], [2.98, 10.74, 3.89], [8.26, 0.39, 0.28], [0.11, 8.19, 7.32], [6.82, 5.16, 7.53], [9.22, 4.68, 9.33], [3.64, 2.13, 2.18], [6.44, 5.54, 4.52], [10.17, 0.08, 1.71], [5.93, 2.53, 8.52], [7.83, 4.51, 0.78], [1.26, 5.68, 6.82], [5.23, 7.1, 9.47], [10.39, 11.01, 6.83], [8.28, 6.75, 2.39], [0.38, 0.98, 4.24], [0.83, 3.72, 8.9], [6.15, 9.75, 10.69], [5.92, 2.53, 0.28], [10.41, 4.78, 2.21], [1.02, 3.99, 4.33], [3.06, 7.8, 7.32]], "Zn": [[3.19, 9.95, 9.89], [3.62, 5.73, 3.32], [7.1, 9.82, 2.62], [4.24, 8.68, 1.86], [10.29, 8.25, 1.51], [2.82, 1.54, 8.31]]}}, "density": {"method": "The volume that VASP's r²SCAN+rVV10 gave after the learned potential's quench.", "known_error": "It was 4% from the measured density (root mean square) in 45 oxide glasses and dense films.", "g_per_cm3": 2.54}, "thermal_conductivity": {"method": "Calculated by the harmonic theory of Allen and Feldman, in r²SCAN+rVV10 without spin, by our plane-wave PAW DFT code. That relaxed the cell's atoms again at its volume, to 0.003 eV/Å, and found its force constants by perturbation theory, at 500 eV and Γ. They were interpolated to 4×4×4 wavevectors, with the long-ranged forces of the Born charges. A mode's diffusivity sums its couplings to the others by the heat flux, and we gave that sum's delta function a Gaussian's standard deviation of 1.5 meV, which is four spacings of the lower half of the modes. The modes have Bose–Einstein statistics, and the structure is frozen at every temperature. Anharmonicity, the long free paths of sound waves, any electrons' heat and a film's interfaces are left out.", "known_error": "It usually reads low, and it failed its check on films. For about 55 bulk oxide glasses at room temperature, it gave a median 0.8 of the measured value, and 0.65 to 1.1 for eight in ten. About a quarter of those were measured as diffusivities, which we multiplied by our own heat capacities. For 19 oxide and nitride films the median was 0.8 too, but that range was 0.5 to 1.6, and it predicted the changes between one laboratory's films no better than assuming none. In–Zn and In–Ga–Zn oxides read 0.45 to 0.75, and no oxide of Hf or Zr could be checked. Other temperatures are nearly unchecked, and the cold values can be much lower still, as Si₃N₄'s was at 100 K.", "at_300_k_w_per_m_k": 0.796, "along_x_y_and_z_at_300_k_w_per_m_k": [0.835, 0.752, 0.801], "by_temperature_w_per_m_k": {"100 K": 0.422, "150 K": 0.567, "200 K": 0.668, "250 K": 0.741, "300 K": 0.796, "400 K": 0.873, "500 K": 0.922, "600 K": 0.955}}, "dielectric_response": {"method": "Perturbation theory in r²SCAN+rVV10 by our DFT code, on a shifted 2×2×2 mesh, with the ions' part from the harmonic modes at Γ. One soft mode can dominate that part in a cell.", "known_error": "These weren't themselves checked against measurements. In 356 oxide cells both constants were a median 2% above those of a method in VASP, whose static constant erred by about 25% against measured oxides. That one was 1.6 to 1.8 times too high for five of nine films with much La or Zr, and only 0.4 to 0.6 of the four highest measured constants, those of Nb₂O₅, SrTa₂O₆, LaLuO₃ and a bismuth borate.", "electronic_dielectric_constant": 2.31, "static_dielectric_constant": 4.95, "mean_born_charges_e": {"B": 2.21, "O": -1.62, "Si": 3.23, "Zn": 1.94}}, "run_times": ["r²SCAN+rVV10 relaxation, perturbation theory with a field and Allen–Feldman sums in our DFT code (101 atoms): 426 s on 16 vCPUs (AMD EPYC)."]}